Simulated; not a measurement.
{"material": "amorphous Si₅₇Sr₂₂Zr₁₅Al₆ oxide", "family": "silicate glasses and oxynitrides", "design": {"base": "Si", "second": "Zr", "second_percent": 15, "third": "Sr", "third_percent": 22, "fourth": "Al", "fourth_percent": 6, "nitrogen": 0}, "nominal_atomic_percent": {"Al": 2.18, "O": 63.64, "Si": 20.73, "Sr": 8.0, "Zr": 5.45}, "method": "One cell of this glass, which learned potentials quenched from the melt and DFT then relaxed. One cell's values scatter about the glass's. Springs kept the hot anions from pairing. So fast a quench leaves more disorder than a real glass has, and the composition may really crystallise or unmix. VASP then calculated the cells in r²SCAN+rVV10 at one k-point, without spin. A learned potential proposes how the ions follow a strain or a field, and directions in which it slides are pinned. That can leave one cell's modulus a fifth too high. The moduli are Voigt's averages, an upper bound. Neighbours are counted within 1.32 times the cation's usual distance to its three nearest anions, and their means are over the cations. The mean bond length averages each kind of bond's median. The formation energy is from the elements' crystals and molecules, with no correction. The electrons' responses are plain r²SCAN's. The spectrum is of independent electrons on a finer mesh, with the empty bands raised by HSE06's shift. Tauc's line is fitted where α is 30,000 to 200,000 per cm, and no gap is given where it ends well below the cells' lowest transitions. The index is at 633 nm, from ε∞ in a finite field, with that spectrum's dispersion.", "check_against_measurements": {"summary": "Against measurements on dense films and bulk glasses of oxides and oxynitrides, this method's mean error, and its root-mean-square error in a change, were: density 1% low and 5% (45 cases); Young's modulus 18% low and 21% (29 cases); index 1% high and 3% (34 cases); dielectric constant κ 3% low and 37% (76 cases); Tauc gap 13% low and 23% (31 cases, and 1 with no value). Over amorphous materials of all sorts, they were 1% high and 2% for 50 bond lengths, and 1% high and 13% for 53 coordination numbers. No formation energy or thermal conductivity was compared.", "properties": {"density": {"bar": "met", "least_change_taken_as_resolved": "12%"}, "Young's modulus": {"bar": "missed, with an error in a change of 21% (23% among films), against a bar of 11% and 64% for predicting no change", "least_change_taken_as_resolved": "26%"}, "refractive index": {"bar": "missed, with an error in a change of 4.1% among films, against a bar of 3.5% and 19% for predicting no change", "least_change_taken_as_resolved": "7%"}, "dielectric constant κ": {"bar": "missed, with an error in a change of 37% (45% among films), against a bar of 15% and 90% for predicting no change", "least_change_taken_as_resolved": "57%"}, "Tauc gap": {"bar": "missed, with an error in a change of 23%, against a bar of 9% and 39% for predicting no change", "least_change_taken_as_resolved": "26%"}, "mean bond length": {"bar": "missed, with an error in a change of 2.7% among films, against a bar of 2% and 22% for predicting no change", "least_change_taken_as_resolved": "4%"}, "mean coordination number": {"bar": "missed, with an error in a change of 13% (15% among films), against a bar of 10% and 69% for predicting no change", "least_change_taken_as_resolved": "17%"}}}, "atoms_in_the_cell": {"Al": 2, "O": 65, "Si": 21, "Sr": 8, "Zr": 6}, "density_g_per_cm3": 3.469, "youngs_modulus_gpa": 72.571, "mean_coordination": 5.108, "mean_bond_length_angstrom": 2.062, "formation_energy_ev_per_atom": -3.209, "static_dielectric_constant": 9.79, "refractive_index": 1.68, "tauc_gap_ev": 5.96, "bulk_modulus_gpa": 58.295, "shear_modulus_gpa": 28.074, "electronic_dielectric_constant": 2.771, "hse06_gap_between_levels_at_gamma_ev": 5.662, "failures": [], "structure_from_the_learned_potential": {"cubic_cell_side_angstrom": 11.257, "positions_angstrom": {"Al": [[3.219, 4.532, 3.353], [0.707, 6.655, 6.249]], "O": [[9.185, 6.344, 9.249], [9.164, 10.164, 10.969], [6.387, 2.858, 11.18], [9.381, 5.031, 3.013], [10.891, 10.746, 3.844], [7.091, 9.173, 9.399], [6.319, 9.381, 0.663], [1.163, 11.035, 6.776], [3.326, 1.189, 5.98], [5.135, 7.618, 10.231], [9.359, 1.856, 4.508], [1.244, 8.251, 5.759], [4.548, 1.004, 1.619], [3.158, 3.424, 7.318], [2.438, 10.317, 4.623], [8.495, 10.926, 3.237], [0.467, 2.227, 10.742], [2.093, 1.886, 1.737], [3.968, 10.222, 10.7], [9.123, 7.223, 4.376], [7.6, 1.701, 6.945], [10.482, 1.351, 2.142], [0.579, 2.135, 7.786], [7.668, 7.348, 11.13], [4.882, 8.139, 2.545], [8.858, 4.93, 0.127], [3.781, 2.588, 10.905], [4.235, 5.903, 3.652], [10.586, 7.124, 7.159], [10.007, 0.426, 6.908], [6.902, 5.929, 1.97], [7.047, 4.574, 4.141], [2.144, 4.438, 9.372], [2.681, 10.173, 1.924], [8.979, 2.056, 11.216], [7.183, 0.868, 1.424], [0.391, 10.721, 0.86], [7.86, 3.281, 2.037], [4.015, 3.691, 2.009], [2.022, 7.903, 3.342], [4.317, 5.64, 8.33], [5.944, 10.447, 3.175], [2.952, 3.579, 4.765], [5.36, 2.747, 5.832], [7.795, 10.389, 6.407], [1.235, 1.355, 4.487], [6.275, 7.298, 4.752], [11.055, 6.928, 2.467], [8.397, 0.11, 8.864], [4.568, 10.217, 7.984], [6.442, 5.145, 7.029], [2.856, 0.716, 9.108], [2.005, 7.173, 0.815], [8.01, 7.425, 7.114], [6.739, 5.416, 9.656], [9.552, 8.948, 8.618], [5.375, 3.344, 8.86], [0.032, 5.74, 4.862], [1.951, 5.776, 7.043], [1.773, 5.252, 2.628], [3.904, 8.191, 5.103], [5.425, 0.866, 9.638], [6.718, 1.468, 4.04], [0.03, 11.216, 9.257], [8.85, 4.338, 5.917]], "Si": [[7.627, 2.286, 0.781], [1.448, 6.812, 2.261], [9.317, 7.415, 8.08], [6.45, 8.374, 10.688], [2.868, 4.899, 8.01], [10.242, 6.246, 3.709], [8.556, 9.899, 9.522], [5.794, 4.852, 8.465], [4.204, 11.057, 9.307], [5.27, 2.374, 10.142], [3.609, 2.273, 1.334], [7.028, 0.357, 2.944], [9.806, 0.665, 3.477], [0.129, 0.569, 7.778], [3.775, 2.811, 5.913], [2.382, 8.658, 4.705], [4.84, 7.352, 3.969], [8.389, 0.347, 7.259], [1.98, 0.385, 5.509], [8.132, 5.921, 10.428], [7.726, 4.773, 2.653]], "Sr": [[5.548, 0.042, 5.847], [1.754, 9.263, 10.915], [4.585, 6.102, 0.907], [11.146, 3.263, 5.526], [9.996, 9.351, 5.67], [5.464, 8.02, 7.709], [10.653, 3.786, 1.083], [7.526, 8.28, 2.475]], "Zr": [[4.614, 10.229, 1.512], [7.703, 5.99, 5.663], [10.392, 0.576, 11.083], [1.243, 0.2, 2.537], [1.857, 2.422, 9.426], [7.483, 2.849, 5.302]]}}, "structure_relaxed_by_dft": {"cubic_cell_side_angstrom": 11.196, "positions_angstrom": {"Al": [[3.224, 4.501, 3.337], [0.728, 6.655, 6.198]], "O": [[9.086, 6.295, 9.147], [9.086, 10.088, 10.938], [6.355, 2.787, 11.118], [9.327, 4.987, 3.011], [10.848, 10.675, 3.867], [7.044, 9.124, 9.295], [6.313, 9.367, 0.611], [1.181, 10.957, 6.752], [3.326, 1.18, 5.946], [5.113, 7.563, 10.149], [9.28, 1.848, 4.494], [1.276, 8.248, 5.736], [4.554, 0.971, 1.597], [3.118, 3.396, 7.32], [2.415, 10.319, 4.546], [8.451, 10.827, 3.292], [0.479, 2.177, 10.723], [2.096, 1.867, 1.75], [3.91, 10.123, 10.603], [9.087, 7.21, 4.316], [7.802, 1.965, 7.044], [10.421, 1.322, 2.141], [0.554, 2.102, 7.78], [7.646, 7.325, 11.055], [4.841, 8.076, 2.428], [8.876, 4.93, 0.159], [3.766, 2.549, 10.831], [4.196, 5.898, 3.651], [10.556, 7.107, 7.125], [9.95, 0.371, 6.899], [6.863, 5.9, 1.938], [6.975, 4.553, 4.126], [2.074, 4.433, 9.356], [2.658, 10.088, 1.901], [8.952, 2.06, 11.162], [7.195, 0.826, 1.448], [0.368, 10.604, 0.898], [7.786, 3.246, 2.049], [4.028, 3.662, 1.996], [1.998, 7.854, 3.311], [4.279, 5.591, 8.36], [5.912, 10.322, 3.14], [2.998, 3.561, 4.757], [5.373, 2.763, 5.895], [7.632, 10.533, 6.383], [1.176, 1.41, 4.499], [6.269, 7.321, 4.648], [11.0, 6.865, 2.401], [8.334, 0.159, 8.862], [4.484, 10.094, 7.891], [6.397, 5.246, 7.042], [2.831, 0.703, 9.021], [2.044, 7.106, 0.781], [7.997, 7.489, 7.006], [6.689, 5.335, 9.69], [9.507, 8.927, 8.57], [5.368, 3.297, 8.792], [0.057, 5.728, 4.826], [1.96, 5.779, 7.018], [1.773, 5.192, 2.595], [3.93, 8.259, 5.004], [5.394, 0.805, 9.549], [6.612, 1.398, 4.071], [0.042, 11.103, 9.243], [8.792, 4.389, 5.861]], "Si": [[7.599, 2.25, 0.791], [1.459, 6.755, 2.219], [9.27, 7.401, 8.018], [6.422, 8.336, 10.597], [2.831, 4.877, 8.004], [10.201, 6.212, 3.672], [8.499, 9.866, 9.472], [5.768, 4.823, 8.456], [4.155, 10.955, 9.211], [5.253, 2.313, 10.062], [3.612, 2.244, 1.327], [6.984, 0.315, 2.96], [9.759, 0.651, 3.49], [0.136, 0.521, 7.762], [3.782, 2.792, 5.924], [2.37, 8.656, 4.643], [4.828, 7.347, 3.883], [8.328, 0.478, 7.266], [1.946, 0.422, 5.484], [8.103, 5.879, 10.389], [7.676, 4.744, 2.642]], "Sr": [[5.356, 10.956, 5.645], [1.683, 9.157, 10.79], [4.564, 6.024, 0.833], [11.01, 3.26, 5.602], [9.781, 9.329, 5.633], [5.425, 7.923, 7.66], [10.665, 3.764, 1.108], [7.547, 8.242, 2.392]], "Zr": [[4.579, 10.128, 1.457], [7.66, 5.998, 5.608], [10.333, 0.551, 11.062], [1.248, 0.174, 2.539], [1.848, 2.405, 9.395], [7.409, 2.819, 5.283]]}}, "run_times": ["melt and quench on the learned potential PET-MAD-S 1.6 (with VASP's single points, to correct its pressure), 6 runs (99 to 102 atoms): 4,795 to 7,086 s each on 4 vCPUs (AMD EPYC).", "r²SCAN+rVV10 relaxation in VASP, 6 runs (99 to 102 atoms): 499 to 1,974 s each on 16 vCPUs (AMD EPYC, Intel Xeon).", "r²SCAN response to a field in VASP, 4 runs (99 to 102 atoms): 1,049 to 1,741 s each on 16 vCPUs (AMD EPYC, Intel Xeon).", "r²SCAN+rVV10 force constants in VASP, 4 runs (99 to 102 atoms): 437 to 867 s each on 16 vCPUs (AMD EPYC, Intel Xeon).", "r²SCAN+rVV10 elastic constants in VASP, 5 runs (99 to 102 atoms): 539 to 964 s each on 16 vCPUs (AMD EPYC).", "HSE06 levels in VASP, 4 runs (99 to 102 atoms): 171 to 280 s each on 16 vCPUs (AMD EPYC, Intel Xeon).", "r²SCAN optical spectrum in VASP, 4 runs (99 to 102 atoms): 477 to 902 s each on 16 vCPUs (AMD EPYC, Intel Xeon).", "r²SCAN+rVV10 elastic constants in VASP, with no result: 694 s on 16 vCPUs (Intel Xeon)."]}